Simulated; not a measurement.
{"formula": "RbK2LiCl4", "space_group": "Cmcm", "property": "Bader charges", "method": {"name": "r²SCAN+rVV10, with Bader's analysis of the density", "program": "our DFT code", "known_error": "In our tests on over 100 crystals, our DFT code's and VASP's mean charges of an element differed by 0.01 e in the median, and by about 0.3 e at most, in perchlorates, where our DFT code's match a calculation with all the electrons."}, "notes": ["A Bader charge is not an oxidation state: in a salt it's usually smaller, and in an alloy it also counts how the atoms share the space.", "Our own script averages the atoms' charges, and gives any maximum of the density on a bond between two like atoms of a non-metal or metalloid to those atoms.", "The remaining notes are on the crystal's structure and ground state.", "The gap of a halide in r²SCAN+rVV10 is typically 25 to 35% too narrow, by our tests."], "values": {"mean_charges_e": {"Rb": 0.87, "K": 0.84, "Li": 0.9, "Cl": -0.86}, "mean_basin_volumes_Å3": {"Rb": 30.1, "K": 20.5, "Li": 3.7, "Cl": 39.0}}, "structure": {"cell": {"a": 4.278, "b": 14.453, "c": 15.044}, "sites": [["Rb", "4c", 0, 0.1033, 0.25], ["K", "8f", 0, 0.3644, 0.0499], ["Li", "4c", 0, 0.833, 0.25], ["Cl", "4a", 0, 0, 0], ["Cl", "4c", 0, 0.4206, 0.25], ["Cl", "8f", 0, 0.268, 0.6301]], "relaxed_in": "r²SCAN+rVV10", "starting_structure": "a calculated one from the Alexandria database"}, "ground_state": {"method": "r²SCAN+rVV10", "program": "our DFT code", "energy_above_hull_meV_per_atom": 25, "magnetic_order": "none"}, "run_times": {"this_property": ["Our DFT code, r²SCAN+rVV10 single point with Bader charges (16 atoms, 96 k-points): 13 s on 16 vCPUs (Intel Xeon)."]}}